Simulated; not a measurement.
{"material": "amorphous In₅₃Sn₃₈Ge₉ oxide", "family": "amorphous oxide semiconductors", "design": {"base": "In", "second": "Sn", "second_percent": 38, "third": "Ge", "third_percent": 9, "fourth": null, "fourth_percent": 0}, "nominal_atomic_percent": {"Ge": 3.29, "In": 19.38, "O": 63.44, "Sn": 13.89}, "method": "One cell of this glass, which learned potentials quenched from the melt and DFT then relaxed. One cell's values scatter about the glass's. Springs kept the hot anions from pairing. So fast a quench leaves more disorder than a real glass has, and the composition may really crystallise or unmix. VASP then calculated the cells in r²SCAN+rVV10 at one k-point, without spin. A cell counts as relaxed if no force is over 0.15 eV/Å. A learned potential proposes how the ions follow a strain or a field, and directions in which it slides are pinned. That can leave one cell's modulus a fifth too high. The moduli are Voigt's averages, an upper bound. Neighbours are counted within 1.32 times the cation's usual distance to its three nearest anions, and their means are over the cations. The mean bond length averages each kind of bond's median. The formation energy is from the elements' crystals and molecules, whose runs had their own cutoff and k-meshes, with no correction. The electrons' responses are plain r²SCAN's. ε∞ is from our DFT code, by perturbation theory on a 3×3×3 mesh, with the cells as VASP had relaxed them. The ions' part of κ is VASP's, with Born charges from a finite field at one k-point. The spectrum is VASP's, of independent electrons on a 3×3×3 mesh, with the empty bands raised by HSE06's shift. Tauc's line is fitted where α is 30,000 to 200,000 per cm, and no gap is given where it ends well below the cells' lowest transitions. The index is at 633 nm, from our DFT code's ε∞, with that spectrum's dispersion.", "check_against_measurements": {"summary": "Against measurements on dense films and bulk glasses of oxides and oxynitrides, this method's mean error, and its root-mean-square error in a change, were: density 1% low and 5% (45 cases); Young's modulus 18% low and 21% (29 cases); index 1% high and 3% (34 cases); dielectric constant κ 3% low and 37% (76 cases); Tauc gap 13% low and 23% (31 cases, and 1 with no value). Over amorphous materials of all sorts, they were 1% high and 2% for 50 bond lengths, and 1% high and 13% for 53 coordination numbers. No formation energy or thermal conductivity was compared. Those cases had ε∞ from VASP's finite field at one k-point, so the index and κ with our DFT code's ε∞ haven't been compared with measurements.", "properties": {"density": {"bar": "met", "least_change_taken_as_resolved": "12%"}, "Young's modulus": {"bar": "missed, with an error in a change of 21% (23% among films), against a bar of 11% and 64% for predicting no change", "least_change_taken_as_resolved": "26%"}, "refractive index": {"bar": "missed, with an error in a change of 4.1% among films, against a bar of 3.5% and 19% for predicting no change", "least_change_taken_as_resolved": "7%"}, "dielectric constant κ": {"bar": "missed, with an error in a change of 37% (45% among films), against a bar of 15% and 90% for predicting no change", "least_change_taken_as_resolved": "57%"}, "mean bond length": {"bar": "missed, with an error in a change of 2.7% among films, against a bar of 2% and 22% for predicting no change", "least_change_taken_as_resolved": "4%"}, "mean coordination number": {"bar": "missed, with an error in a change of 13% (15% among films), against a bar of 10% and 69% for predicting no change", "least_change_taken_as_resolved": "17%"}}}, "atoms_in_the_cell": {"Ge": 3, "In": 20, "O": 64, "Sn": 14}, "density_g_per_cm3": 6.457, "youngs_modulus_gpa": 94.288, "mean_coordination": 5.514, "mean_bond_length_angstrom": 2.094, "formation_energy_ev_per_atom": -1.765, "static_dielectric_constant": 15.113, "refractive_index": 2.118, "bulk_modulus_gpa": 91.613, "shear_modulus_gpa": 35.488, "electronic_dielectric_constant": 4.243, "hse06_gap_between_levels_at_gamma_ev": 2.409, "failures": [], "structure_from_the_learned_potential": {"cubic_cell_side_angstrom": 11.075, "positions_angstrom": {"Ge": [[0.061, 7.952, 9.521], [1.784, 9.258, 3.113], [4.579, 1.336, 6.392]], "In": [[5.518, 3.762, 2.952], [8.13, 3.235, 0.582], [10.398, 10.747, 0.928], [4.292, 9.51, 5.904], [0.434, 1.163, 3.86], [1.553, 2.6, 0.779], [5.332, 10.277, 9.003], [3.657, 4.464, 6.273], [7.496, 5.624, 9.255], [4.202, 0.003, 3.034], [7.327, 3.752, 5.903], [1.634, 7.427, 6.198], [9.624, 1.109, 6.449], [4.604, 7.261, 3.433], [7.586, 9.396, 5.028], [10.23, 7.851, 3.085], [2.245, 10.182, 10.789], [0.992, 10.433, 7.459], [4.496, 4.449, 10.043], [1.963, 6.739, 0.878]], "O": [[5.657, 8.044, 1.58], [3.666, 9.096, 3.771], [11.061, 5.086, 3.653], [8.486, 4.976, 1.843], [5.628, 1.159, 9.853], [10.865, 6.801, 1.438], [1.045, 8.024, 4.197], [4.245, 0.053, 7.478], [2.851, 6.333, 2.868], [4.931, 0.322, 4.981], [3.857, 6.118, 0.127], [8.599, 10.363, 11.027], [8.552, 2.72, 7.442], [8.657, 9.008, 6.913], [1.499, 4.667, 1.345], [3.808, 9.118, 9.984], [3.616, 6.668, 6.183], [4.448, 1.977, 2.458], [5.873, 8.085, 5.079], [5.936, 3.693, 0.818], [2.356, 8.788, 1.447], [3.506, 2.666, 10.868], [3.931, 4.116, 4.183], [8.341, 8.229, 1.879], [1.703, 4.627, 5.461], [5.423, 8.776, 7.515], [0.827, 2.991, 9.888], [6.423, 3.801, 9.233], [6.727, 6.329, 10.997], [3.238, 4.101, 8.359], [9.252, 4.778, 9.896], [2.352, 9.349, 6.337], [10.107, 0.053, 8.25], [7.101, 2.857, 4.024], [7.537, 6.615, 7.484], [0.027, 9.625, 2.544], [0.267, 0.242, 5.722], [10.243, 3.104, 0.96], [0.496, 8.42, 7.864], [0.299, 9.478, 10.412], [7.276, 11.029, 8.243], [7.241, 1.514, 1.466], [2.113, 10.99, 3.387], [8.13, 0.34, 5.203], [0.203, 3.099, 7.414], [1.099, 6.705, 10.04], [1.534, 2.663, 2.952], [8.656, 2.045, 9.973], [5.257, 6.334, 8.907], [3.103, 2.295, 6.455], [1.981, 0.549, 8.872], [5.096, 10.782, 1.09], [5.712, 5.0, 6.253], [7.017, 10.361, 3.081], [11.001, 6.24, 6.53], [10.109, 2.562, 4.904], [8.865, 7.741, 4.606], [1.21, 0.57, 0.73], [9.771, 0.835, 2.648], [6.086, 5.795, 3.155], [6.534, 9.017, 10.261], [9.355, 7.908, 9.359], [5.989, 2.261, 6.867], [8.914, 5.065, 5.801]], "Sn": [[7.935, 1.132, 3.345], [2.096, 4.548, 3.436], [8.716, 9.8, 8.912], [7.276, 6.572, 1.783], [9.194, 7.079, 6.489], [10.788, 4.323, 5.604], [2.081, 2.479, 8.376], [6.968, 9.707, 1.12], [7.054, 1.953, 8.669], [10.521, 4.877, 1.723], [5.561, 6.897, 6.936], [5.066, 7.575, 10.588], [10.082, 3.188, 9.088], [5.205, 1.743, 0.631]]}}, "structure_relaxed_by_dft": {"cubic_cell_side_angstrom": 11.017, "positions_angstrom": {"Ge": [[10.877, 7.842, 9.528], [1.821, 9.191, 3.073], [4.565, 1.309, 6.33]], "In": [[5.523, 3.704, 2.942], [8.073, 3.177, 0.625], [10.348, 10.704, 0.911], [4.069, 9.41, 5.964], [0.486, 1.094, 3.844], [1.527, 2.588, 0.749], [5.27, 10.293, 8.937], [3.706, 4.402, 6.212], [7.657, 5.741, 9.295], [4.321, 10.892, 3.039], [7.368, 3.835, 5.848], [1.658, 7.117, 6.025], [9.612, 1.121, 6.432], [4.514, 7.028, 3.709], [7.471, 9.396, 5.112], [10.176, 7.833, 3.078], [2.223, 10.128, 10.689], [0.811, 10.222, 7.5], [4.542, 4.434, 9.958], [1.975, 6.723, 0.806]], "O": [[5.618, 8.041, 1.537], [3.655, 8.957, 3.848], [0.005, 5.065, 3.561], [8.434, 5.007, 1.748], [5.543, 1.259, 9.772], [10.816, 6.837, 1.372], [1.059, 7.978, 4.183], [4.089, 0.086, 7.454], [2.809, 6.308, 2.804], [4.957, 0.193, 5.019], [3.834, 6.085, 0.057], [8.525, 10.363, 11.012], [8.54, 2.78, 7.38], [8.344, 8.974, 7.044], [1.476, 4.657, 1.258], [3.79, 9.075, 9.893], [3.74, 6.661, 5.899], [4.499, 1.887, 2.529], [5.964, 7.954, 5.059], [5.913, 3.66, 0.821], [2.398, 8.758, 1.405], [3.486, 2.689, 10.864], [3.926, 4.159, 4.112], [8.285, 8.215, 1.955], [1.735, 4.738, 5.403], [5.403, 8.788, 7.427], [0.854, 2.94, 9.788], [6.497, 3.904, 9.197], [6.657, 6.289, 10.953], [3.278, 4.001, 8.28], [9.463, 4.899, 9.757], [2.259, 8.943, 6.758], [9.964, 0.048, 8.254], [7.109, 2.843, 4.009], [7.643, 6.45, 7.397], [0.078, 9.586, 2.514], [0.293, 0.155, 5.72], [10.184, 3.083, 0.955], [10.881, 8.284, 7.761], [0.262, 9.424, 10.271], [7.179, 0.062, 8.195], [7.194, 1.457, 1.461], [2.198, 10.906, 3.424], [8.118, 0.349, 5.197], [0.234, 3.029, 7.31], [1.107, 6.731, 9.891], [1.553, 2.634, 2.923], [8.613, 2.114, 9.908], [5.247, 6.37, 8.808], [3.068, 2.27, 6.301], [1.882, 0.487, 8.813], [5.032, 10.703, 1.01], [5.716, 4.988, 6.211], [6.854, 10.336, 3.098], [10.973, 6.074, 6.603], [10.126, 2.514, 4.844], [9.023, 7.952, 4.749], [1.212, 0.557, 0.723], [9.727, 0.805, 2.645], [6.064, 5.732, 3.169], [6.534, 9.025, 10.143], [9.084, 7.825, 9.599], [5.925, 2.305, 6.807], [8.907, 5.132, 5.544]], "Sn": [[7.898, 1.109, 3.346], [2.08, 4.524, 3.351], [8.519, 9.763, 8.949], [7.178, 6.583, 1.8], [9.316, 7.219, 6.594], [10.727, 4.308, 5.505], [2.064, 2.398, 8.247], [6.908, 9.677, 1.128], [7.004, 2.041, 8.603], [10.457, 4.904, 1.619], [5.683, 6.895, 6.882], [5.044, 7.563, 10.501], [10.063, 3.201, 9.003], [5.135, 1.729, 0.643]]}}, "run_times": ["r²SCAN response to a field in our DFT code, 4 runs (96 to 104 atoms): 34 to 38 s each on one H100."]}